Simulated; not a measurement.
{"property": "adsorption energy", "adsorbate": "ReO3Me", "adsorbate_name": "methyltrioxorhenium", "adsorbate_formula": "CH3O3Re", "surface": "α-cristobalite SiO₂(101) with 4.9 single silanols per nm²", "series": ["Adsorption of ReO3Me on the metals, nitrides and oxides that meet in selective deposition, changing the surface"], "definition": "The energy of the slab with one adsorbate, less those of the relaxed clean slab and the free adsorbate, so that a negative one means binding. It has no zero-point, thermal or spin–orbit term.", "method": "Plane-wave PAW DFT, with a dipole correction and Gaussian smearing of 0.01 eV, extrapolated to none. r²SCAN+rVV10 relaxed the slabs at a cutoff of 570 eV with the Γ point. rev-vdW-DF2, RPBE-D3, HSE06-D3 and ωB97M-V are self-consistent single points on those structures, at 510 eV (570 for ωB97M-V). D3 is the dftd3 library's, with zero damping for RPBE and Becke–Johnson damping for HSE06. The free adsorbate is in a box, at Γ. The DFT code's cutoffs are the middle of a smooth edge, and its single points have its search for lower electronic states. The slab's runs have no spin, and that with the adsorbate was tested for a magnetic state.", "slab": "The slab was cut from the bulk crystal, with two sheets of tetrahedra. Its lowest layers are held at the bulk's places, and their cut bonds are capped with H. Its top was annealed with the learned potential PET-MAD-S 1.6, and r²SCAN+rVV10 then chose among several forms. Its cell has 64 O, 32 Si and 16 H, and one adsorbate on one side, which is 0.61 per nm².", "search": "The learned potential PET-MAD with D3 and another learned potential proposed poses from 240 starts and 48 further moves. DFT took a few steps in 10 trials, and went on to relax 5. The search was for the whole molecule, and didn't look for its reactions, whose products may lie much lower. Starts were put in contact, so a barrier may lie between the gas and a structure here.", "known_errors": "Against 14 measured energies of small molecules on hydroxylated silica, r²SCAN+rVV10 failed our check. It missed them by 0.51 eV on average (95% of their mean), mostly binding too strongly, and changes between like cases by 0.30 eV (326%). The other methods' errors in the energies were 83% in rev-vdW-DF2, 78% in RPBE-D3, 101% in HSE06-D3 and 93% in ωB97M-V. All but one of those cases set a powder against the best site of a small patch of glass, which has deep hollows and strained Si. They leave out additions across a Si–O bond, by a rule made after the first results. On quartz, the one crystal, r²SCAN+rVV10's error was 5%. None of those adsorbates had Re. In 76 adsorptions of molecules on silicon and, less often, its oxide and nitride, mostly weak ones, the mean differences from our values corrected to CCSD(T) were 8% (0.05 eV) for r²SCAN+rVV10, 10% for rev-vdW-DF2, 12% for ωB97M-V, 15% for RPBE-D3 and 17% for HSE06-D3. In 70 random cases, two searches that were at least as thorough as this one differed by over 0.05 eV in five (by up to 1.2 eV, or about 50%), and in a sixth only one of them found a minimum with the molecule whole. So a lower structure is missed in a few per cent or more. In 25 cases, 1.3 to 2 times the area moved the energy by 0.02 eV on average (1%), and 0.19 at most. In 27 cases on nine crystalline faces, a slab half as thick again moved it by 0.01 eV on average (1%) and 0.08 at most, but on rutile TiO₂(110) the thickness moved it by up to 0.3 eV (12%).", "adsorption_energy_eV": {"r²SCAN+rVV10": -0.7, "rev-vdW-DF2": -0.56, "RPBE-D3": -0.58, "HSE06-D3": -0.77, "ωB97M-V": -0.66}, "agreement": "The 5 functionals agree on the sign. They span 0.21 eV, or 30% of r²SCAN+rVV10's value.", "log10_of_the_desorption_rate_per_s": {"about": "Only an estimate, which takes the binding energy for the barrier. Its prefactor of 1e16 per second is assumed, and could be off by two or three powers of ten. Each 0.1 eV of error in the energy is about another, and r²SCAN+rVV10 mostly binds too strongly, so the true rate is probably higher, and may lie outside the range. A reaction may come first.", "150 °C": {"r²SCAN+rVV10": 8, "range_over_the_functionals": [7, 9]}, "300 °C": {"r²SCAN+rVV10": 10, "range_over_the_functionals": [9, 11]}}, "in_r²SCAN+rVV10": {"geometry": {"about": "A bond here is a distance within 0.4 Å of the sum of two covalent radii, or 0.3 Å with H, and a partial one within about 0.7 Å.", "binding": "Its Re is near enough to the surface's O for a long or partial bond. It accepts 2 hydrogen bonds.", "bonds_to_the_surface": {"adsorbate Re (which had bonds to 1 C and 3 O) to surface O (which had bonds to 1 H and 1 Si)": {"ang": [2.81], "bond_index_ICOBI": [0.06]}}, "hydrogen_bonds_ang": [{"surface O–H···O": 1.88}, {"surface O–H···O": 1.93}], "height_of_its_lowest_O_over_the_outermost_O_ang": 0.98, "its_most_changed_bonds_free_and_adsorbed_ang": {"Re–O": [[1.699, 1.725], [1.699, 1.689], [1.699, 1.695]], "C–H": [[1.091, 1.087], [1.091, 1.093], [1.091, 1.093]], "Re–C": [[2.065, 2.068]]}, "largest_move_in_the_slab_but_for_H_ang": {"O": 0.38}, "shortest_distance_to_its_periodic_images_ang": 9.17}, "parts_of_the_energy_eV": {"straining_the_slab": 0.2, "straining_the_adsorbate": 0.13, "joining_the_two_in_those_shapes": -1.03}, "rVV10's_term_within_the_whole_eV": -0.25, "bader_charges_e": {"net_on_the_adsorbate's_atoms": 0.01, "at_its_closest_bonds_before_and_after": {"adsorbate Re (which had bonds to 1 C and 3 O)": [2.65, 2.68], "surface O (which had bonds to 1 H and 1 Si)": [-1.46, -1.46]}}, "dipole_of_the_free_adsorbate_debye": 3.24, "shift_of_the_vacuum_level_on_adsorption_eV": 0.12, "other_relaxed_structures": [{"binding": "Its Re is near enough to the surface's O for a long or partial bond. It accepts 2 hydrogen bonds.", "closest_bonds": ["adsorbate Re (which had bonds to 1 C and 3 O) to surface O (which had bonds to 1 H and 1 Si), 2.57 Å"], "energy_from_the_same_zero_eV": -0.67}, {"binding": "It has become CH4O4Re (with OH from the slab, bonded to the surface's Si). Within the slab 1 Si–O bond opened.", "energy_from_the_same_zero_eV": -0.5}], "structure": {"about": "In Å, from the slab's nearest atom, with z along the outward normal.", "cell_ang": [[12.857, 0.0, 0.0], [-2.052, 12.692, 0.0], [0.0, 0.0, 29.0]], "adsorbate": ["Re 1.77 -2.44 1.74", "O 3.42 -2.49 2.16", "O 1.32 -1.15 0.68", "O 0.86 -2.33 3.15", "C 1.16 -4.29 1.04", "H 1.28 -5.00 1.87", "H 1.73 -4.61 0.18", "H 0.10 -4.22 0.79"], "nearest_atoms_of_the_slab": ["H 0.00 0.00 0.00", "H 2.52 0.18 -0.02", "O 3.31 -2.75 -0.59", "H 4.21 -2.59 -0.28", "O -0.95 -3.87 -1.66", "O 1.57 -3.69 -2.34", "O -0.48 0.53 -0.66", "O 3.15 0.89 -0.21", "Si 3.12 -3.31 -2.12", "O 0.21 -1.51 -2.22", "O -2.50 -5.60 -0.32", "O 2.79 -7.00 -1.65", "O 3.96 -4.67 -2.29", "H -2.22 -6.53 -0.23", "Si -2.21 -4.88 -1.75", "Si -0.64 -0.14 -2.12", "Si 0.10 -3.07 -2.61", "O 0.21 -7.16 -2.09", "Si 3.84 -6.25 -2.62"]}}, "orbital_levels_from_the_vacuum_eV": {"about": "A thin slab's edges differ from a thick crystal's, and may be those of either face. An empty level within 1.2 eV of the vacuum is left out.", "r²SCAN+rVV10": {"clean_slab_over_the_whole_zone": {"highest_filled": -8.31, "lowest_empty": -1.59}, "free_adsorbate": {"highest_filled": -8.38, "lowest_empty": -3.68}, "with_the_adsorbate_on_the_mesh": {"highest_filled": -8.26, "lowest_empty": -4.19, "shares_of_those_on_the_adsorbate": [0.0, 0.98]}}, "HSE06": {"clean_slab_over_the_whole_zone": {"highest_filled": -9.17, "lowest_empty": -1.4}, "free_adsorbate": {"highest_filled": -9.27, "lowest_empty": -3.34}, "with_the_adsorbate_on_the_mesh": {"highest_filled": -9.18, "lowest_empty": -3.83, "shares_of_those_on_the_adsorbate": [0.01, 0.97]}}}, "runs_below": "They are those on the slab with its adsorbate, and any that ran out of memory. The references' had like inputs, and are left out with their warnings. The first steps were stopped after six on purpose, which the DFT code can call a failure.", "run_times": ["relaxations with a learned potential, and not DFT (120 atoms): 41 s on one shared H100.", "search for poses with the learned potential PET-MAD-S 1.6.0 and D3 (120 atoms): 1,311 s on 16 vCPUs (Intel Xeon).", "r²SCAN+rVV10 first steps from several poses in the DFT code, 3 runs (120 atoms): 244 to 431 s each on 8 vCPUs (AMD EPYC).", "r²SCAN+rVV10 relaxation, 5 runs (120 atoms): 108 to 246 s each on 8 vCPUs (AMD EPYC, Intel Xeon).", "r²SCAN+rVV10 single point, 3 runs (120 atoms): 183 to 447 s each on 8 vCPUs (AMD EPYC).", "rev-vdW-DF2 and RPBE single points (120 atoms): 67 s on 8 vCPUs (AMD EPYC).", "HSE06 single point (120 atoms): 11 s on one H200.", "ωB97M-V single point (120 atoms): 29 s on one H200."]}